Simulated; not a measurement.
{"material": "amorphous Ge₃₄Se₅₁Te₁₅", "family": "infrared chalcogenide glasses", "design": {"base": "Se", "second": "Te", "second_percent": 15, "third": "Ge", "third_percent": 34, "fourth": null, "fourth_percent": 0}, "nominal_atomic_percent": {"Ge": 34.0, "Se": 51.0, "Te": 15.0}, "method": "One cell of this glass, which learned potentials quenched from the melt and DFT then relaxed. One cell's values scatter about the glass's. The melts were cooled under a load, which was chosen to bring six trial glasses near their measured densities. So fast a quench leaves more disorder than a real glass has, and the composition may really crystallise or unmix. VASP then calculated the cells in r²SCAN+rVV10 at one k-point, without spin. A cell counts as relaxed if no force is over 0.15 eV/Å. A learned potential proposes how the ions follow a strain or a field, and directions in which it slides are pinned. That can leave one cell's modulus a fifth too high. The moduli are Voigt's averages, an upper bound. Neighbours are counted within 0.4 Å of the sum of their covalent radii but not across four-membered rings, and their means are over the atoms. The mean bond length averages each kind of bond's median. The formation energy is from the elements' crystals and molecules, whose runs had their own cutoff and k-meshes, with no correction. The electrons' responses are plain r²SCAN's. The spectrum is of independent electrons on a finer mesh, with the empty bands raised by HSE06's shift. Tauc's line is fitted where α is 100,000 to 400,000 per cm. The index is at 1550 nm, from that spectrum alone. The index leaves out the defects' absorption, below the Tauc gap or under 0.25 eV in r²SCAN. A nearly gapless cell's index can be a fifth from the others'.", "check_against_measurements": {"summary": "Against measurements on chalcogenide films and glasses, this method's mean error, and its root-mean-square error in a change, were: density 3% low and 4% (32 cases, and 1 with no value); Young's modulus 14% low and 20% (32 cases); index 7% high and 11% (18 cases); dielectric constant κ 4% high and 24% (8 cases, and 2 with no value); Tauc gap 22% low and 29% (27 cases). Over amorphous materials of all sorts, they were 1% high and 2% for 50 bond lengths, and 1% high and 13% for 53 coordination numbers. Between like materials the Tauc gap did no better than predicting no change. There were too few cases to judge dielectric constant κ. No formation energy or thermal conductivity was compared.", "properties": {"density": {"bar": "met", "least_change_taken_as_resolved": "10%"}, "Young's modulus": {"bar": "missed, with an error in a change of 20%, against a bar of 13% and 44% for predicting no change", "least_change_taken_as_resolved": "22%"}, "refractive index": {"bar": "missed, with an error in a change of 11%, against a bar of 3.5% and 22% for predicting no change", "least_change_taken_as_resolved": "13%"}, "mean bond length": {"bar": "missed, with an error in a change of 2.7% among films, against a bar of 2% and 22% for predicting no change", "least_change_taken_as_resolved": "4%"}, "mean coordination number": {"bar": "missed, with an error in a change of 13% (15% among films), against a bar of 10% and 69% for predicting no change", "least_change_taken_as_resolved": "17%"}}, "failed": {"Tauc gap, between like materials": "an error in a change of 29%, against a bar of 9% and 24% for predicting no change"}}, "atoms_in_the_cell": {"Ge": 34, "Se": 51, "Te": 15}, "density_g_per_cm3": 4.561, "youngs_modulus_gpa": 18.494, "mean_coordination": 2.72, "mean_bond_length_angstrom": 2.453, "formation_energy_ev_per_atom": -0.136, "bulk_modulus_gpa": 13.332, "shear_modulus_gpa": 7.288, "failures": [], "structure_from_the_learned_potential": {"cubic_cell_side_angstrom": 14.478, "positions_angstrom": {"Ge": [[6.907, 2.427, 6.27], [10.178, 8.108, 8.36], [2.589, 3.659, 2.054], [9.609, 0.506, 2.403], [2.236, 3.737, 12.337], [3.26, 3.281, 9.25], [10.518, 3.864, 2.118], [10.328, 13.802, 8.348], [13.284, 2.823, 10.917], [13.539, 8.245, 9.751], [0.24, 8.286, 2.432], [5.077, 10.855, 11.492], [10.078, 1.846, 7.937], [6.341, 8.952, 5.921], [12.001, 6.234, 0.905], [3.252, 7.536, 4.746], [1.967, 13.283, 4.92], [7.432, 2.419, 10.828], [4.446, 5.14, 6.432], [3.996, 1.915, 12.176], [12.122, 11.196, 8.315], [7.918, 11.66, 3.337], [1.417, 11.647, 2.414], [12.285, 5.273, 8.414], [5.932, 9.108, 1.823], [7.421, 1.757, 2.639], [7.016, 13.202, 6.519], [3.604, 11.158, 7.73], [6.337, 6.776, 14.249], [12.451, 11.435, 11.896], [7.813, 1.138, 13.72], [0.544, 1.438, 2.287], [7.071, 8.554, 10.998], [12.287, 9.684, 0.205]], "Se": [[11.423, 4.163, 14.422], [6.736, 11.261, 1.287], [0.85, 7.518, 4.591], [5.666, 2.16, 4.244], [7.484, 7.335, 1.809], [14.061, 6.772, 7.966], [0.146, 7.621, 11.756], [9.968, 0.623, 0.051], [2.141, 5.083, 10.313], [3.022, 13.434, 7.001], [8.011, 3.376, 12.929], [4.618, 9.437, 3.985], [11.248, 5.892, 3.13], [14.352, 6.661, 0.74], [9.321, 12.861, 6.405], [11.245, 8.169, 10.461], [14.463, 2.159, 8.891], [9.195, 2.295, 5.728], [12.187, 4.933, 10.755], [3.074, 3.249, 6.894], [11.381, 1.919, 3.216], [11.178, 11.632, 13.999], [2.613, 1.213, 10.129], [0.113, 3.731, 2.402], [6.111, 0.836, 0.86], [2.483, 1.404, 0.95], [9.035, 3.435, 9.403], [6.62, 4.616, 7.211], [4.692, 8.617, 10.754], [5.226, 4.642, 14.284], [3.374, 12.792, 3.064], [10.326, 5.973, 7.3], [11.214, 9.596, 6.817], [0.263, 11.659, 4.484], [12.751, 9.642, 2.563], [4.36, 5.544, 4.085], [5.294, 3.61, 10.616], [7.41, 10.741, 11.905], [8.143, 3.974, 2.139], [10.875, 7.885, 14.126], [4.746, 8.541, 14.31], [6.114, 11.105, 7.369], [12.525, 13.329, 7.407], [0.066, 2.872, 12.903], [6.296, 0.653, 7.789], [7.812, 8.177, 8.736], [4.169, 12.416, 9.856], [7.817, 6.755, 12.333], [2.103, 9.485, 1.647], [14.266, 10.399, 9.029], [6.432, 13.305, 4.233]], "Te": [[0.997, 1.177, 4.829], [3.689, 11.962, 13.404], [13.721, 13.736, 11.501], [12.596, 2.917, 7.268], [1.86, 11.485, 11.331], [2.778, 5.441, 14.319], [0.489, 12.73, 0.207], [13.115, 14.394, 1.359], [8.513, 9.427, 4.425], [3.496, 7.397, 7.338], [11.515, 0.959, 11.274], [10.33, 11.732, 10.153], [0.165, 9.794, 13.154], [10.326, 12.592, 3.033], [7.339, 14.385, 11.457]]}}, "structure_relaxed_by_dft": {"cubic_cell_side_angstrom": 14.522, "positions_angstrom": {"Ge": [[6.929, 2.373, 6.269], [10.297, 8.163, 8.566], [2.408, 3.844, 2.073], [9.614, 0.531, 2.447], [2.284, 3.719, 12.237], [3.327, 3.164, 9.19], [10.551, 3.863, 2.11], [10.155, 13.907, 8.813], [13.342, 2.736, 10.831], [13.717, 8.291, 9.729], [0.188, 8.22, 2.393], [5.215, 11.12, 11.452], [10.165, 1.773, 7.817], [6.293, 8.902, 5.722], [11.921, 6.288, 0.851], [3.292, 7.473, 4.638], [1.825, 13.207, 5.089], [7.526, 2.405, 10.765], [4.509, 5.098, 6.415], [4.077, 1.911, 12.132], [12.115, 11.261, 8.506], [7.896, 11.699, 3.345], [1.381, 11.582, 2.505], [12.354, 5.335, 8.468], [5.913, 9.122, 1.721], [7.438, 1.764, 2.654], [7.046, 13.16, 6.534], [3.633, 11.244, 8.111], [6.274, 6.782, 14.197], [12.525, 11.72, 12.212], [7.883, 1.185, 13.75], [0.519, 1.438, 2.387], [7.093, 8.676, 11.071], [12.391, 9.634, 0.256]], "Se": [[11.387, 4.19, 14.431], [6.646, 11.325, 1.315], [0.905, 7.32, 4.477], [5.667, 2.166, 4.237], [7.482, 7.371, 1.685], [14.144, 6.802, 7.939], [0.422, 7.793, 11.679], [10.029, 0.747, 0.09], [2.144, 4.987, 10.172], [2.753, 13.408, 7.223], [8.035, 3.397, 12.885], [4.564, 9.442, 3.836], [11.249, 5.913, 3.104], [14.273, 6.698, 0.61], [9.318, 12.815, 6.729], [11.506, 8.033, 10.589], [14.435, 2.127, 8.759], [9.193, 2.339, 5.63], [12.317, 4.872, 10.78], [3.149, 3.178, 6.822], [11.426, 1.926, 3.223], [11.268, 11.697, 14.256], [2.775, 1.094, 10.118], [14.469, 3.706, 2.488], [6.163, 0.859, 0.829], [2.509, 1.509, 1.14], [9.02, 3.412, 9.246], [6.64, 4.557, 7.278], [4.757, 8.895, 10.647], [5.125, 4.67, 14.377], [3.282, 12.783, 3.231], [10.313, 6.044, 7.485], [11.27, 9.625, 6.984], [0.187, 11.521, 4.549], [12.732, 9.495, 2.681], [4.577, 5.556, 4.076], [5.354, 3.585, 10.574], [7.437, 10.71, 12.257], [8.176, 3.978, 2.143], [10.733, 7.992, 14.265], [4.707, 8.574, 14.259], [5.983, 11.005, 7.09], [12.375, 13.436, 7.72], [0.14, 2.777, 12.799], [6.229, 0.587, 7.746], [8.013, 8.749, 8.852], [4.91, 12.696, 9.72], [7.672, 6.693, 12.214], [2.004, 9.46, 1.536], [14.328, 10.481, 9.001], [6.486, 13.391, 4.238]], "Te": [[0.816, 1.055, 4.942], [3.673, 12.086, 13.322], [13.971, 13.814, 11.59], [12.683, 3.096, 7.15], [1.799, 11.78, 11.262], [2.695, 5.485, 14.189], [0.557, 12.753, 0.306], [13.175, 14.395, 1.417], [8.529, 9.432, 4.337], [3.487, 7.373, 7.24], [11.583, 0.946, 11.406], [10.507, 11.46, 10.573], [0.108, 10.02, 13.085], [10.28, 12.659, 3.099], [7.497, 14.439, 11.488]]}}, "run_times": ["melt and quench on a learned NEP in LAMMPS, and an anneal on PET-MAD-S 1.6, 6 runs (100 atoms): 1,192 to 1,267 s each on 4 vCPUs (Intel Xeon).", "r²SCAN+rVV10 relaxation in VASP, 6 runs (100 atoms): 483 to 1,555 s each on 16 vCPUs (AMD EPYC, Intel Xeon).", "r²SCAN response to a field in VASP, 4 runs (100 atoms): 2,566 to 3,490 s each on 16 vCPUs (AMD EPYC, Intel Xeon).", "r²SCAN+rVV10 force constants in VASP, 4 runs (100 atoms): 576 to 711 s each on 16 vCPUs (AMD EPYC, Intel Xeon).", "r²SCAN+rVV10 elastic constants in VASP, 6 runs (100 atoms): 810 to 1,229 s each on 16 vCPUs (AMD EPYC, Intel Xeon).", "HSE06 levels in VASP, 4 runs (100 atoms): 172 to 331 s each on 16 vCPUs (AMD EPYC, Intel Xeon).", "r²SCAN optical spectrum in VASP, 4 runs (100 atoms): 353 to 1,129 s each on 16 vCPUs (AMD EPYC, Intel Xeon)."]}